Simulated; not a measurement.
{"formula": "Ag2TeSe", "space_group": "Cm", "property": "plasma frequency and Fermi velocity", "method": {"name": "r²SCAN+rVV10", "program": "The DFT code and BoltzTraP2 26.3.1", "known_error": "In our tests on 28 metals, its plasma frequencies missed the measured ones by 13% in the median and were mostly too high, most of all in the magnets Fe and FeSn, at 1.7 and 2.6 times the measured."}, "notes": ["BoltzTraP2 interpolated the bands from 516 irreducible k-points. The sums over the Fermi surface are at 300 K, without spin–orbit coupling. The plasma frequency is Drude's, unscreened. All electrons are taken to have one mean free path λ, which isn't calculated. Correlations that make electrons heavier are left out.", "The remaining notes are on the crystal's structure and ground state.", "r²SCAN+rVV10 puts Cu's and Ag's filled d levels too high, so such a compound's gap is typically 0.6 to 1.1 eV too narrow, and can close."], "structure": {"cell": {"a": 8.129, "b": 4.551, "c": 5.925, "beta": 105.25}, "sites": [["Ag", "2a", 0, 0, 0], ["Ag", "2a", 0.1098, 0, 0.5674], ["Te", "2a", 0.343, 0, 0.0748], ["Se", "2a", 0.4321, 0, 0.5435]], "relaxed_in": "r²SCAN+rVV10", "starting_structure": "a calculated one from the Alexandria database"}, "values": {"plasma_frequency_eV": 2.11, "rms_fermi_velocity_1e5_m_per_s": 4.85, "resistivity_times_mean_free_path_1e-16_ohm_m2": 55.3, "lowest_plasma_frequency_eV": 1.53, "highest_plasma_frequency_eV": 2.66, "resistivity_times_mean_free_path_along_best_axis_1e-16_ohm_m2": 38.8, "resistivity_times_mean_free_path_along_worst_axis_1e-16_ohm_m2": 90.8}, "ground_state": {"method": "r²SCAN+rVV10", "program": "dft", "energy_above_hull_meV_per_atom": 104, "magnetic_order": "none"}, "notes_on_the_results": {"notes": ["The plasma frequency is 2.66 eV along c, 1.99 along b and 1.53 normal to the bc plane, with a root mean square of 2.11. On their own k-mesh, these sums have 0.19 states per eV and atom at the Fermi level.", "The resistivity times λ is 38.8 × 10⁻¹⁶ Ω m² at 4° from c, 57.3 along b and 90.8 at 4° from the normal to the bc plane, with a harmonic mean of 55.3."]}, "run_times": {"this_property": ["r²SCAN+rVV10 single point with band energies (4 atoms, 450 k-points, bands at 196 k-points): 22 s on 4 vCPUs (AMD EPYC).", "r²SCAN+rVV10 single point with band energies, 2 runs (4 atoms, 450 k-points): 10 s (bands at 320 k-points) and 21 s (bands at 516 k-points) on 16 vCPUs (AMD EPYC).", "BoltzTraP2, band interpolation and Boltzmann transport, 2 runs (4 atoms, 3 bands): 4 s (196 irreducible k-points) and 5 s (516 irreducible k-points) on 4 vCPUs (AMD EPYC).", "Together these used 10 vCPU-minutes."]}}